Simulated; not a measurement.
{"formula": "Sr2YAg5S6", "space_group": "C2/m", "property": "point defect", "of": {"defect": "N on S's site", "site": ["S", "4i", 0.1289, 0, 0.4504]}, "method": {"name": "HSE06 supercell at one k-point, with the atoms held where r²SCAN left them after a search in PBEsol, and corrected for its size", "program": "VASP 6.6.1, with our DFT code for the band gap and the permittivities, and pydefect 0.10.1 for the correction", "known_error": "Only two deep acceptors' levels were checked, which were 0.06 and 0.13 eV deeper than measured; it binds localised holes less deeply than our study in r²SCAN, by up to 2 eV in the widest gaps."}, "notes": ["Only the nearest neighbours are listed, so longer bonds may be left out.", "The remaining notes are on the crystal's structure and ground state.", "r²SCAN puts Cu's and Ag's filled d levels too high, so such a compound's gap is typically 0.6 to 1.1 eV too narrow, and can close."], "structure": {"cell": {"a": 13.724, "b": 4.048, "c": 11.226, "beta": 96.6}, "sites": [["Ag", "2a", 0, 0, 0], ["Ag", "4i", 0.0122, 0, 0.2509], ["Ag", "4i", 0.3479, 0, 0.0415], ["Sr", "4i", 0.2568, 0, 0.6953], ["Y", "2d", 0, 0.5, 0.5], ["S", "4i", 0.1289, 0, 0.4504], ["S", "4i", 0.1579, 0, 0.1135], ["S", "4i", 0.3998, 0, 0.271]], "relaxed_in": "r²SCAN", "starting_structure": "a calculated one, made by putting other elements into a structure from the Materials Project or the Crystallography Open Database and relaxing it with the learned potential PET-OMat"}, "values": {"host_band_gap_eV": 2.29, "stable_charges": [1, -1], "further_charges_may_be_stable": true, "transition_levels": [{"charges": "+1/-1", "above_valence_band_eV": 0.29, "below_conduction_band_eV": 2.0}]}, "ground_state": {"method": "r²SCAN", "program": "our DFT code", "energy_above_hull_meV_per_atom": 0, "magnetic_order": "none"}, "notes_on_the_results": {"notes": ["Charges from +3 to −1 were calculated, in a supercell of 70 atoms whose images lie 11.2 Å apart. There, at one mean-value k-point, away from Γ, VASP relaxed 18 defect structures with PBEsol, and then, with r²SCAN, the best at each charge that the defect held. A relaxation stops, often at its first step in the second functional, once it is predicted to gain under 4 meV more in the first or 8 meV in the second, and that gain is counted. One that runs out of steps may have up to 50 meV left. The size correction (after Kumagai and Oba) uses a static permittivity of 13.9 to 15.1 by axis. Of three sites it is on the one that is lowest at a charge of −1, by 0.05 and 0.70 eV in PBEsol. Its other charges were started only there, and on another site its levels may differ.", "VASP then ran HSE06 on three of the defect's structures and on the perfect cell, with the atoms held. Those are the states that were stable in r²SCAN or might become so, and the hybrid hasn't tested any other charge. The valence-band top is the perfect cell's highest level, moved by r²SCAN's step from its k-point to the true top, and the gap of 2.3 eV is HSE06's by our DFT code.", "As the Fermi level rises through the gap, the defect's charge goes from +1 to −1. (+1/−1) lies 0.29 eV above the valence-band top and 2.00 eV below the conduction-band bottom. It takes more than one electron at once, but there the charge 0 lies 0.08 eV higher, so near that a negative U isn't shown.", "Counting from the valence-band top, the study from r²SCAN's energies, in the same gap, has (+1/0) at 0.18 eV; (0/−1) at 0.27 eV. That study's energy at a charge of 0 isn't plain r²SCAN's, whose self-interaction tends to spread a carrier. The trapped hole's energy is taken from its orbital, as calculated in the same structure without that carrier.", "At a charge of −1, it has 2 Y at 2.21 Å, 1 Ag at 2.35 Å and 1 Sr at 2.64 Å, where S had 1 Ag at 2.60 Å, 2 Y at 2.79 Å and 3 Sr at 3.09 to 3.13 Å (of which 2 Sr are now 3.49 Å away), and lies 0.5 Å off the site. At a charge of +1, it has 1 S at 1.78 Å, 2 Y at 2.33 Å and 1 Sr at 3.08 Å, where S had 1 Ag at 2.60 Å, 2 Y at 2.79 Å and 3 Sr at 3.09 to 3.13 Å (of which 1 Ag is now 3.30 Å away and 2 Sr are now 3.55 to 4.24 Å away), and lies 1.0 Å off the site, and one S atom has moved 1.1 Å towards the defect's site."]}, "run_times": {"this_property": ["Our DFT code, r²SCAN single point (14 atoms, 36 k-points): 16 s on 4 vCPUs (Intel Xeon Platinum 8488C).", "Our DFT code, HSE06 single point with band energies (14 atoms, 36 k-points, bands at 2 k-points): 69 s on 16 vCPUs (AMD EPYC).", "Our DFT code, r²SCAN single point with band energies (14 atoms, 96 k-points, bands at 4 k-points): 42 s on 4 vCPUs (Intel Xeon).", "Our DFT code, r²SCAN DFPT Γ-point phonons, permittivity and Born charges with their ground state (14 atoms, 60 k-points, further k-points of its own for the field's response): 82 s on 16 vCPUs (AMD EPYC).", "pydefect, finite-size charge corrections, 24 runs: 2 to 3 s each on 4 vCPUs (AMD EPYC), summing to 52 s.", "Its runs, timed or not, include those on the perfect crystal, and the semilocal search for the defect's structures."]}}